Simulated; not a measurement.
{"formula": "Mn3As", "space_group": "Cmcm", "property": "Bader charges", "method": {"name": "r²SCAN, with Bader's analysis of the density", "program": "our DFT code", "known_error": "In our tests on over 100 crystals, our DFT code's and VASP's mean charges of an element differed by 0.01 e in the median, and by about 0.3 e at most, in perchlorates, where our DFT code's match a calculation with all the electrons."}, "notes": ["Sites are numbered by element in the order of the structure's list, and are given only where an element's atoms differ by 0.05 e or more.", "A Bader charge is not an oxidation state: in a salt it's usually smaller, and in an alloy it also counts how the atoms share the space.", "Our own script averages the atoms' charges, and gives any maximum of the density on a bond between two like atoms of a non-metal or metalloid to those atoms.", "Electrons between the atoms, as in an electride, count as an atom's unless the density has a maximum there.", "The remaining notes are on the crystal's structure and ground state.", "r²SCAN can give a metal moments that are too large, or that the real one lacks, and can choose the wrong order.", "r²SCAN's large moments on Mn made several metals' volumes over 5% too large in our tests."], "structure": {"cell": {"a": 3.846, "b": 16.518, "c": 3.851}, "sites": [["Mn", "4c", 0, 0.0562, 0.25], ["Mn", "4c", 0, 0.4448, 0.25], ["Mn", "4c", 0, 0.8149, 0.25], ["As", "4c", 0, 0.6613, 0.25]], "relaxed_in": "r²SCAN", "starting_structure": "a calculated one from the Materials Project"}, "values": {"mean_charges_e": {"Mn": 0.43, "As": -1.3}, "charges_of_unlike_sites_e": {"Mn1": 0.25, "Mn2": 0.24, "Mn3": 0.81}, "mean_basin_volumes_Å3": {"Mn": 12.9, "As": 22.5}}, "ground_state": {"method": "r²SCAN", "program": "our DFT code", "energy_above_hull_meV_per_atom": 0, "magnetic_order": "antiferromagnetic"}, "run_times": {"this_property": ["Our DFT code, r²SCAN single point with Bader charges (8 atoms, 720 k-points, spin-polarised): 46 s on 16 vCPUs (AMD EPYC)."]}}